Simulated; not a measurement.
{"formula": "Rh3Zn7", "space_group": "C2/m", "property": "plasma frequency and Fermi velocity", "method": {"name": "r²SCAN", "program": "The DFT code and BoltzTraP2 26.3.1", "known_error": "In our tests on 28 metals, its plasma frequencies missed the measured ones by 13% in the median and were mostly too high, most of all in the magnets Fe and FeSn, at 1.7 and 2.6 times the measured."}, "notes": ["BoltzTraP2 interpolated the bands from 432 irreducible k-points. The sums over the Fermi surface are at 300 K, without spin–orbit coupling. The plasma frequency is Drude's, unscreened. All electrons are taken to have one mean free path λ, which isn't calculated. Correlations that make electrons heavier are left out."], "structure": {"cell": {"a": 13.651, "b": 3.844, "c": 5.253, "beta": 101.72}, "sites": [["Rh", "2a", 0, 0, 0], ["Rh", "4i", 0.1883, 0, 0.6118], ["Zn", "2c", 0, 0, 0.5], ["Zn", "4i", 0.2042, 0, 0.1212], ["Zn", "4i", 0.3912, 0, 0.6926], ["Zn", "4i", 0.4019, 0, 0.189]], "relaxed_in": "r²SCAN", "starting_structure": "a calculated one from the Alexandria database"}, "values": {"plasma_frequency_eV": 4.79, "rms_fermi_velocity_1e5_m_per_s": 6.75, "resistivity_times_mean_free_path_1e-16_ohm_m2": 15.5, "lowest_plasma_frequency_eV": 3.73, "highest_plasma_frequency_eV": 5.6, "resistivity_times_mean_free_path_along_best_axis_1e-16_ohm_m2": 11.8, "resistivity_times_mean_free_path_along_worst_axis_1e-16_ohm_m2": 22.7}, "ground_state": {"method": "r²SCAN", "program": "dft", "energy_above_hull_meV_per_atom": 14, "magnetic_order": "none"}, "notes_on_the_results": {"notes": ["The plasma frequency is 5.60 eV at 18° from the normal to the bc plane, 4.84 along b and 3.73 at 18° from c, with a root mean square of 4.79. On their own k-mesh, these sums have 0.26 states per eV and atom at the Fermi level.", "The resistivity times λ is 11.8 × 10⁻¹⁶ Ω m² at 16° from the normal to the bc plane, 15.3 along b and 22.7 at 16° from c, with a harmonic mean of 15.5."]}, "run_times": {"this_property": ["r²SCAN single point with band energies, 3 runs (10 atoms, 360 k-points): from 13 s (bands at 432 k-points) to 14 s (bands at 320 k-points) on 16 vCPUs (AMD EPYC), summing to 41 s.", "BoltzTraP2, band interpolation and Boltzmann transport, 2 runs (10 atoms, 5 bands): 8 s (432 irreducible k-points) and 9 s (163 irreducible k-points) on 4 vCPUs (AMD EPYC).", "Together these used 12 vCPU-minutes."]}}